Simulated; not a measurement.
{"formula": "NaBaFeAmO6", "space_group": "F-43m", "property": "orbital make-up of the electronic states", "method": {"name": "r²SCAN+U (U = 2.5 eV on Fe), with Löwdin's projections of the states", "program": "our DFT code", "known_error": "In our tests on eleven compounds of Cr to Ni, VASP's U, which acts on other orbitals than our DFT code's, gave the d states 1 to 9 points more of the valence edge, in one made the lowest empty state another band's, and moved the d states' centre up by up to 0.4 eV and the anion's p down by up to 0.6 in the five where those were compared, while another choice of orbitals often changes a share by 10 to 60% of itself."}, "notes": ["Our DFT code projects the states on free atoms' orbitals, made orthogonal by Löwdin's method, and our own script averages over energy, so counts and shares are approximate.", "A shell's centre is the mean energy of the middle 80% of its filled states, over all its element's atoms, and its marks are the means around their 10% and 90% points. Its count includes its share of the bonds, so a formally empty shell has one too.", "What a shell has below the lowest energy that is counted, as in the 2s bands of N, O and F, is left out, so its count can be short.", "Energies are from the valence-band top, and states are counted down to −12 eV, or −17 for Ba 5p. A shell may have gaps between its marks, so its centre is a mean and needn't be a level. Weight in a distant band can pull a mark far out, and the centre too.", "The U lowers the filled states of the shell that it acts on and raises the empty ones, so these figures depend on its size.", "In reality the 5f states of Am are much changed by spin–orbit coupling and by correlation, which are left out, so their figures are only a rough guide.", "The shares of the highest filled and the lowest empty state are means over any states that are degenerate with them. Those within 0.3 eV can differ, since a flatter band nearby can outweigh that state.", "The rest of the states lies in shells that aren't named, such as most elements' outer s, or in no orbital, as between the atoms. Most metals' empty p shells aren't projected on, so their neighbours' counts and shares take in part of that weight.", "The empty d shell of Ba is projected on for the shares, and not for the counts.", "The d shells of Ba and Am are wide enough to take in part of the neighbours' states, so their weight in the filled states can be too high.", "These states are calculated without spin–orbit coupling, which would split Ba 5p.", "The remaining notes are on the crystal's structure and ground state.", "Nearly all the compounds of Am from which the hull is built are copies of like elements' compounds, so a missing competing phase is likelier than usual.", "A partly filled 5f shell has several states in r²SCAN, and a calculation can end in one that is up to 0.1 eV per atom above the lowest, with another gap and another ranking of the magnetic orders. In our tests against measurement, r²SCAN bound trivalent americium too weakly, by about 0.8 eV for each Am atom, and tetravalent by 0.4. So it can make americium divalent where it really isn't.", "The ground state's moments on americium are the spins alone, without the orbital moments that spin–orbit coupling brings. In trivalent americium, the usual kind, the orbital moment cancels the spin, so americium may really have no moment.", "r²SCAN puts the filled 5f levels of americium too high and the empty ones too low, so the real gap may be much wider than r²SCAN's, as it was by 1.5 to 2 eV in our tests of three dioxides.", "r²SCAN+U can choose the wrong magnetic order, or give one to a crystal that really has none."], "caution": "The crystal's structure or ground state is in some doubt; see the notes after the results.", "structure": {"cell": {"a": 8.146}, "sites": [["Na", "4a", 0, 0, 0], ["Ba", "4b", 0.5, 0.5, 0.5], ["Fe", "4c", 0.25, 0.25, 0.25], ["Am", "4d", 0.75, 0.75, 0.75], ["O", "24g", 0.0049, 0.25, 0.25]], "relaxed_in": "r²SCAN+U (U = 2.5 eV on Fe)", "starting_structure": "a guess, made by putting other elements into another crystal's structure, with its cell estimated from like compounds, by learned potentials and a fit to DFT's volumes"}, "values": {"filled_shells": {"Ba 5p": {"electrons_per_atom": 5.9, "centre_eV": -10.73, "lower_mark_eV": -10.9, "upper_mark_eV": -9.0}, "Fe 3d": {"electrons_per_atom": 5.6, "centre_eV": -5.87, "lower_mark_eV": -6.7, "upper_mark_eV": -2.1}, "Am 6d": {"electrons_per_atom": 1.7, "centre_eV": -3.39, "lower_mark_eV": -6.7, "upper_mark_eV": -2.2}, "Am 5f": {"electrons_per_atom": 5.8, "centre_eV": -1.81, "lower_mark_eV": -3.4, "upper_mark_eV": -0.2}, "O 2p": {"electrons_per_atom": 4.9, "centre_eV": -2.41, "lower_mark_eV": -4.5, "upper_mark_eV": -0.7}}, "shares_within_0.3_eV_of_the_valence_band_top_percent": {"O 2p": 48, "Am 5f": 47, "Ba 5d": 2, "Fe 3d": 1, "the rest": 2}, "shares_within_0.3_eV_of_the_conduction_band_bottom_percent": {"Am 5f": 63, "O 2p": 33, "Ba 5d": 1, "the rest": 2}, "shares_of_the_highest_filled_state_percent": {"O 2p": 52, "Am 5f": 44, "Ba 5d": 1, "the rest": 2}, "shares_of_the_lowest_empty_state_percent": {"Am 5f": 68, "O 2p": 28, "Ba 5d": 1, "the rest": 3}, "other_spins_edge_below_the_valence_band_top_eV": 0.47, "other_spins_edge_above_the_conduction_band_bottom_eV": 1.56, "top_and_bottom_have_opposite_spins": false}, "ground_state": {"method": "r²SCAN+U", "program": "our DFT code", "energy_above_hull_meV_per_atom": 64, "magnetic_order": "ferromagnetic"}, "notes_on_the_results": {"notes": ["The highest energy at which Ba 5p holds most of the states is −10.41 eV, and the next band begins 3.40 eV above that.", "The remaining notes are on the crystal's structure and ground state.", "A distortion to a lower symmetry strains the crystal by up to 0.4% and shifts atoms by up to 0.07 Å, which is averaged out in the structure that is given.", "The electrons with a U may settle in several states, and this is the lowest that a search found in this cell."]}, "run_times": {"this_property": ["Our DFT code, r²SCAN+U single point with density of states, 2 runs (10 atoms, 7×7×7 k-mesh, 14×14×14 k-mesh for the density of states, spin-polarised): 94 s to 2.3 min each on 16 vCPUs (Intel Xeon).", "Of these, the runs added for the analysis of the shells (methods run: r²SCAN+U) used 37 vCPU-minutes.", "Of these, the runs added for the analysis of the band edges (methods run: r²SCAN+U) used 25 vCPU-minutes.", "A calculation may also rest on runs that weren't added for it."]}}